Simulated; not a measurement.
{"formula": "Na3LaSm2Se6", "space_group": "C2/m", "property": "effective masses", "method": {"name": "r²SCAN+rVV10 without spin–orbit coupling or phonons, as the bare bands' conductivity masses, averaged over each edge's carriers at 300 K", "program": "Our DFT code and BoltzTraP2 26.3.1", "known_error": "We have no test with 4f electrons in the core, and in our tests against HSE06 with spin–orbit coupling, r²SCAN's mean masses were 8% off for the electrons of 12 semiconductors and 13% off for the holes of nine, which were mostly too light."}, "notes": ["A carrier's mass is the harmonic mean over directions.", "The distance to the next band is the least at one k-point, among the states within 0.1 eV of the edge.", "Real 4f levels, which are left out, can lie within the gap, and then take the place of a band edge.", "Coordinates of k are in the reciprocal axes of the conventional cell.", "The remaining notes are on the crystal's structure and ground state.", "Sm is calculated as trivalent, with its 4f electrons held in the core, so their moment and levels are left out. Its PAW file is pslibrary's, regenerated with an added f projector that was set by agreement with VASP.", "Sm's empty 4f level may really lie below the conduction band, and narrow the gap.", "The gap in r²SCAN+rVV10 is usually too narrow, unless a real 4f level lies inside it."], "structure": {"cell": {"a": 7.349, "b": 12.733, "c": 7.287, "beta": 109.66}, "sites": [["Na", "2a", 0, 0, 0], ["Na", "4g", 0, 0.3341, 0], ["La", "2d", 0, 0.5, 0.5], ["Sm", "4h", 0, 0.1668, 0.5], ["Se", "4i", 0.2392, 0, 0.7396], ["Se", "8j", 0.25, 0.3297, 0.7387]], "relaxed_in": "r²SCAN+rVV10", "starting_structure": "a calculated one from the Alexandria database"}, "values": {"electron_mass_mₑ": 0.53, "electron_masses_by_direction_mₑ": {"along b": 0.49, "at 5° from a": 0.5, "at 5° from the normal to the ab plane": 0.62}, "electron_density_of_states_mass_mₑ": 1.3, "effective_density_of_conduction_states_at_300_K_per_cm3": 3.5e+19, "conduction_bottom_at": "zone-boundary point k = (0, 1, 0)", "distance_to_the_next_conduction_band_eV": 0.37, "hole_mass_mₑ": 1.2, "hole_masses_by_direction_mₑ": {"normal to the ab plane": 0.72, "along b": 1.8, "along a": 1.8}, "hole_density_of_states_mass_mₑ": 3.6, "effective_density_of_valence_states_at_300_K_per_cm3": 1.7e+20, "valence_top_at": "near k = (0, 0.4, 0)", "distance_to_the_next_valence_band_eV": 0.0}, "ground_state": {"method": "r²SCAN+rVV10", "program": "our DFT code", "energy_above_hull_meV_per_atom": 2, "magnetic_order_without_4f_moments": "none"}, "run_times": {"this_property": ["Our DFT code, r²SCAN+rVV10 single point with band energies, 6 runs (12 atoms, 36 k-points): from 12 s (bands at 63 k-points) to 34 s (bands at 320 k-points) on 16 vCPUs (Intel Xeon), summing to 2.1 min.", "Our DFT code, r²SCAN+rVV10 single point with band energies (12 atoms, 36 k-points, bands at 1 k-point): 16 s on 4 vCPUs (Intel Xeon).", "BoltzTraP2, band interpolation and Boltzmann transport (12 atoms, 6 bands, 702 irreducible k-points): 31 s on 4 vCPUs (AMD EPYC).", "Together these used 37 vCPU-minutes."]}}